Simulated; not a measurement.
{"formula": "Ag2F3", "space_group": "C2/c", "property": "band gap", "method": {"name": "HSE06, without phonons or spin–orbit coupling", "program": "dft", "known_error": "We have no test on such magnets, and in our tests on 44 magnetic insulators of 3d metals HSE06 missed the measured gap by 0.7 eV on average."}, "notes": ["Whether the gap is direct is judged in the zone of the magnetic cell, which is twice as large as the crystal's primitive cell and folds its bands.", "The remaining notes are on the crystal's structure and ground state.", "r²SCAN can choose the wrong magnetic order, or give one to a crystal that really has none."], "caution": "The crystal's structure or ground state is in some doubt; see the notes after the results.", "values": {"band_gap_eV": 2.26, "gap_type": "indirect", "least_direct_gap_eV": 2.35, "sizes_of_the_largest_moments_within_atomic_spheres_μB": {"Ag": 0.59, "F": 0.1}}, "structure": {"cell": {"a": 9.517, "b": 6.354, "c": 5.746, "beta": 122.72}, "sites": [["Ag", "4c", 0.25, 0.25, 0], ["Ag", "4e", 0, 0.2426, 0.25], ["F", "4e", 0, 0.8639, 0.25], ["F", "8f", 0.2059, 0.4059, 0.6471]], "relaxed_in": "r²SCAN", "starting_structure": "a calculated one from the Alexandria database"}, "ground_state": {"method": "r²SCAN", "program": "dft", "energy_above_hull_meV_per_atom": 18, "band_gap_eV": 0.6, "magnetic_order": "antiferromagnetic", "kind_of_order_is_decided_in_this_method": false}, "notes_on_the_results": {"notes": ["The remaining notes are on the crystal's structure and ground state.", "The crystal's relaxation began in space group R-3 with 10 atoms in the primitive cell, and didn't keep that symmetry.", "The magnetic order is undecided, since the states that were compared may fill their orbitals differently.", "Against the structure on which the magnetic orders were first compared, the lowest one's relaxation strains the crystal by up to 4.7% and shifts atoms by up to 0.25 Å."]}, "run_times": {"this_property": ["HSE06 single point with band energies (20 atoms, 24 k-points, bands at 7 k-points, spin-polarised): 97 s on 16 vCPUs (AMD EPYC)."]}}